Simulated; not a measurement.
{"formula": "Pr2O2Se", "space_group": "P-3m1", "property": "effective masses", "method": {"name": "r²SCAN without spin–orbit coupling or phonons, as the bare bands' conductivity masses, averaged over each edge's carriers at 300 K", "program": "Our DFT code and BoltzTraP2 26.3.1", "known_error": "We have no test with 4f electrons in the core, and in our tests against HSE06 with spin–orbit coupling, r²SCAN's mean masses were 8% off for the electrons of 12 semiconductors and 13% off for the holes of nine, which were mostly too light."}, "notes": ["A carrier's mass is the harmonic mean over directions.", "The distance to the next band is the least at one k-point, among the states within 0.1 eV of the edge.", "Real 4f levels, which are left out, can lie within the gap, and then take the place of a band edge.", "The remaining notes are on the crystal's structure and ground state.", "Pr is calculated as trivalent, with its 4f electrons held in the core, so their moment and levels are left out. Its PAW file is pslibrary's, regenerated with an added f projector that was set by agreement with VASP.", "The gap in r²SCAN is usually too narrow, but the 4f levels that are left out, above all Pr's and Tb's, can really lie inside a wide gap, and make the real one narrower still."], "caution": "The crystal's structure or ground state is in some doubt; see the notes after the results.", "structure": {"cell": {"a": 4.047, "c": 7.104}, "sites": [["Pr", "2d", "1/3", "2/3", 0.288], ["O", "2d", "1/3", "2/3", 0.6256], ["Se", "1a", 0, 0, 0]], "relaxed_in": "r²SCAN", "starting_structure": "a measured one from the Crystallography Open Database"}, "values": {"electron_mass_mₑ": 0.64, "electron_masses_by_direction_mₑ": {"in the ab plane": 0.57, "along c": 0.83}, "electron_density_of_states_mass_mₑ": 1.0, "effective_density_of_conduction_states_at_300_K_per_cm3": 2.5e+19, "conduction_bottom_at": "K", "distance_to_the_next_conduction_band_eV": 2.09, "hole_mass_mₑ": 0.89, "hole_masses_by_direction_mₑ": {"in the ab plane": 0.66, "along c": 3.0}, "hole_density_of_states_mass_mₑ": 2.0, "effective_density_of_valence_states_at_300_K_per_cm3": 7.1e+19, "valence_top_at": "A", "distance_to_the_next_valence_band_eV": 0.0}, "ground_state": {"method": "r²SCAN", "program": "our DFT code", "energy_above_hull_meV_per_atom": 0, "magnetic_order_without_4f_moments": "none"}, "notes_on_the_results": {"notes": ["Two bands meet at the valence top.", "The remaining notes are on the crystal's structure and ground state.", "Learned potentials relaxed some other structures of this formula and put them higher, and DFT didn't calculate them, so one may still be lower."]}, "run_times": {"this_property": ["Our DFT code, r²SCAN single point with band energies, 6 runs (5 atoms, 144 k-points): from 6 s (bands at 14 k-points) to 10 s (bands at 320 k-points) on 4 vCPUs, summing to 52 s.", "BoltzTraP2, band interpolation and Boltzmann transport (5 atoms, 3 bands, 445 irreducible k-points): 45 s on 4 vCPUs (AMD EPYC).", "Together these used 6.5 vCPU-minutes."]}}